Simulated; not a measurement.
{"formula": "Sc8Cu2Zn", "space_group": "C2/m", "property": "magnetic ordering temperature, exchange couplings and magnons", "method": {"name": "r²SCAN linear response, with a classical Monte Carlo", "program": "The DFT code and UppASD 6.0.2"}, "notes": ["The spins are turned slightly, with all the electrons free to relax, and the energy is mapped on E = −Σ J e·e over pairs of unit vectors, so a positive J favours parallel spins.", "The model leaves out anisotropy, which can hold a collinear order against a small gain.", "The Curie–Weiss temperature is much rougher than an ordering temperature, and can have the wrong sign where couplings compete.", "A coupling's neighbours are the number of such pairs that an atom of its first site has, on average.", "An element's sites are numbered as they come in the structure."], "caution": "Some of these results are doubtful; see the notes after them.", "structure": {"cell": {"a": 17.587, "b": 3.276, "c": 8.216, "beta": 103.23}, "sites": [["Sc", "4i", 0.1186, 0, 0.4781], ["Sc", "4i", 0.1952, 0, 0.8528], ["Sc", "4i", 0.3704, 0, 0.8554], ["Sc", "4i", 0.4663, 0, 0.2613], ["Cu", "4i", 0.2544, 0, 0.3763], ["Zn", "2a", 0, 0, 0]], "relaxed_in": "r²SCAN", "starting_structure": "a calculated one from the Alexandria database"}, "values": {"curie_temperature_K": null, "mean_field_temperature_K": null, "curie_weiss_temperature_K": 78, "model_keeps_the_order": false, "magnon_bandwidth_meV": null, "mean_spins_with_what_they_induce_μB": {"Sc1": 0.42, "Sc4": 0.29}, "chief_couplings": [{"pair": "Sc1–Sc1", "distance_Å": 3.28, "neighbours": 2, "J_meV": 4.6}, {"pair": "Sc1–Sc1", "distance_Å": 4.27, "neighbours": 1, "J_meV": -2.45}, {"pair": "Sc4–Sc4", "distance_Å": 3.28, "neighbours": 2, "J_meV": 2.86}, {"pair": "Sc4–Sc4", "distance_Å": 3.83, "neighbours": 1, "J_meV": -1.54}, {"pair": "Sc4–Sc4", "distance_Å": 8.0, "neighbours": 2, "J_meV": 1.99}, {"pair": "Sc4–Sc4", "distance_Å": 8.85, "neighbours": 4, "J_meV": 0.46}, {"pair": "Sc1–Sc4", "distance_Å": 3.29, "neighbours": 2, "J_meV": 2.31}, {"pair": "Sc1–Sc4", "distance_Å": 3.31, "neighbours": 2, "J_meV": 3.54}, {"pair": "Sc1–Sc4", "distance_Å": 7.8, "neighbours": 1, "J_meV": 1.2}]}, "ground_state": {"method": "r²SCAN", "program": "dft", "energy_above_hull_meV_per_atom": 89, "magnetic_order": "ferromagnetic", "kind_of_order_is_decided_in_this_method": false}, "notes_on_the_results": {"notes": ["No d or f shell in it has a moment of over 0.25 μB, so the model takes the atoms with the largest moments for its spins. Such moments needn't act as rigid spins, so its temperatures may be far off.", "In this calculation it is a metal.", "All of one atom's couplings add up to: Sc1 +22.9, Sc4 +16.6 meV. The model fades them out between 12 and 24 Å, and each sum is of the faded ones, though the chief couplings are given whole.", "Cooled in UppASD, the model ends in a spiral with a period of about 26 Å, 0.92 meV per spin below this order. That gain is 8.5% of the cooled state's energy. In that state the Sc1–Sc4 pairs at 3.31 Å that are parallel in this order have a mean cosine of +0.82, and the Sc4–Sc4 pairs at 5.74 Å that are parallel in this order have a mean cosine of −0.16.", "In a classical Monte Carlo (UppASD) the cooled state orders at 57 K, against 83 K in mean field. Since that state isn't the collinear order that was calculated, neither of its temperatures is given as a value. Couplings from small turns may not hold so far from the calculated order, so they suggest only that turning some spins would lower it. Moments this small change their size as they turn, which the model leaves out, so the temperatures may be wrong by a factor of two or more.", "The response is on a k-mesh of 400 points, with a smearing of 0.1 eV.", "A metal's distant couplings converge slowly. In our test on 142 metals of up to 16 atoms, by the force theorem, a k-mesh 1.5 times as fine, with the couplings faded out by 36 Å, changed the mean-field temperature by a median 1%. It changed those stiffnesses and magnon speeds that we would give as values by a median 3%, and one in ten by over 14%, and it reversed the order's stability against small turns in 9 of the metals.", "The remaining notes are on the crystal's structure and ground state.", "The magnetic order is undecided, since the lowest states are too close to rank with confidence. DFT often gives a metal weak moments that the real one lacks, so this one's may not be real."]}, "run_times": {"this_property": ["r²SCAN single point (11 atoms, 80 k-points, spin-polarised, light settings): 30 s on 4 vCPUs (Intel Xeon).", "r²SCAN single point with exchange couplings (11 atoms, 400 k-points, spin-polarised): 32 min on 16 vCPUs (Intel Xeon).", "UppASD, classical Heisenberg Monte Carlo temperature scan with the model's ground state (4 spins and 1,982 couplings per cell, supercells of some thousands of spins): 10 min on 2 vCPUs (AMD EPYC).", "Together these used 9.0 vCPU-hours."]}}